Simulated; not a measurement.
{"formula": "SrIr6In6", "space_group": "Immm", "property": "relaxed structure and formation energy", "method": {"name": "r²SCAN", "program": "dft", "known_error": "On alloys and other crystals with few anions or none in our tests, it missed measured formation enthalpies by 0.05 eV per atom and volumes by 1.5% on average. Its competing phases and elements may have used any of our builds. Put on one zero, their energies agreed within 0.13 meV per atom in nine of ten, but about one magnetic run in fifty ended in another state."}, "notes": ["A learned potential took the relaxation's first steps, and DFT finished it. No distortion of lower symmetry was looked for, except any that an order of spins or orbitals brings, so the crystal may be unstable against one.", "The values with spin–orbit coupling rest on a further run, with no atom moved. All the others leave it out.", "The hull is built from a list of measured and predicted phases of these elements, in the same method. Most of those were relaxed by a learned potential and then loosely by DFT, which in a few left the potential's cell as it was.", "In our tests the cohesive energies of 22 transition metals missed by 0.4 eV per atom on average, and a compound carries its elements' errors in proportion.", "The states at the Fermi level are averaged over about 0.1 eV.", "A label such as Ir1 counts that element's sites, in the structure's order.", "The formation energy is relative to fcc Sr (ferromagnetic in r²SCAN, unlike the real metal; the moments lower that metal by about 8 meV per Sr atom), fcc Ir and tetragonal In.", "Our list of phases has no other structure of this formula, so none was compared."], "structure": {"cell": {"a": 5.613, "b": 8.992, "c": 9.673}, "sites": [["Sr", "2a", 0, 0, 0], ["Ir", "4h", 0, 0.2565, 0.5], ["Ir", "8k", 0.25, 0.25, 0.25], ["In", "4g", 0, 0.3396, 0], ["In", "4i", 0, 0, 0.3411], ["In", "4j", 0.5, 0, 0.1766]], "relaxed_in": "r²SCAN", "before_relaxation": {"source": "a calculated one from the Alexandria database", "space_group": "Immm", "cell": {"a": 5.642, "b": 9.114, "c": 9.73}, "sites": [["Sr", "2a", 0, 0, 0], ["Ir", "4h", 0, 0.257, 0.5], ["Ir", "8k", 0.25, 0.25, 0.25], ["In", "4g", 0, 0.3395, 0], ["In", "4i", 0, 0, 0.3412], ["In", "4j", 0.5, 0, 0.1771]]}}, "values": {"formation_energy_eV_per_atom": -0.248, "energy_above_hull_meV_per_atom": 46, "cohesive_energy_eV_per_atom": 4.78, "band_gap_eV": 0.0, "states_at_fermi_level_per_eV_per_atom": 0.73, "unenhanced_sommerfeld_coefficient_mJ_per_K2_per_mol_of_atoms": 1.72, "density_g_per_cm3": 13.13, "volume_Å3_per_atom": 18.78, "magnetic_order": "none", "formation_energy_with_spin_orbit_eV_per_atom": -0.249, "band_gap_with_spin_orbit_eV": 0.0, "states_at_fermi_level_with_spin_orbit_per_eV_per_atom": 0.68, "dimensions_of_bonding": 3, "is_polar": false, "nearest_neighbours_Å": {"Ir–In": 2.74, "In–In": 2.88, "Sr–In": 3.05}, "neighbours": {"Sr": "8 In (2 at 3.05, 4 at 3.29 and 2 at 3.30 Å) and 12 Ir (4 at 3.56 and 8 at 3.59 Å)", "Ir1": "6 In (2 at 2.77, 2 at 2.78 and 2 at 2.94 Å), 4 Ir at 2.80 Å and 2 Sr at 3.56 Å [distorted icosahedron]", "Ir2": "6 In (2 at 2.74, 2 at 2.79 and 2 at 2.91 Å), 4 Ir (2 at 2.80 and 2 at 2.81 Å) and 2 Sr at 3.59 Å [icosahedron]", "In1": "7 In (1 at 2.88, 2 at 3.44 and 4 at 3.51 Å), 6 Ir (4 at 2.91 and 2 at 2.94 Å) and 1 Sr at 3.05 Å", "In2": "6 Ir (2 at 2.77 and 4 at 2.79 Å), 7 In (1 at 3.07, 2 at 3.23 and 4 at 3.51 Å) and 1 Sr at 3.30 Å", "In3": "6 Ir (4 at 2.74 and 2 at 2.78 Å), 5 In (2 at 3.23, 1 at 3.42 and 2 at 3.44 Å) and 2 Sr at 3.29 Å"}, "lowest_mixture_of_other_formulas": [{"formula": "IrIn2", "space_group": "Fm-3m", "share_of_atoms": 0.462, "formation_energy_eV_per_atom": -0.282, "structure_is_from": "Alexandria"}, {"formula": "SrIr2In2", "space_group": "I4/mmm", "share_of_atoms": 0.385, "formation_energy_eV_per_atom": -0.427, "structure_is_from": "OQMD"}, {"formula": "Ir", "share_of_atoms": 0.154}], "energy_above_that_mixture_meV_per_atom": 46}, "notes_on_the_results": {"notes": ["No lower state came from starting with parallel or opposed spins."]}, "run_times": {"relaxation_and_ground_state": ["The learned potential PET-MAD, first guess at the structure, which DFT may not use (13 atoms): 11 s on 4 vCPUs (Intel Xeon).", "r²SCAN single point, 6 runs (13 atoms): from 15 s (45 k-points, spin-polarised) to 32 s (144 k-points, spin-polarised, light settings) on 4 vCPUs, summing to 2.4 min.", "r²SCAN single point, 5 runs: from 10 s (13 atoms, 360 k-points) to 37 s (26 atoms, 72 k-points, spin-polarised, light settings) on 16 vCPUs, summing to 95 s.", "r²SCAN relaxation, 2 runs (13 atoms): 10 s (192 k-points, 5 steps) and 15 s (360 k-points, 3 steps) on 16 vCPUs (AMD EPYC).", "r²SCAN single point with band energies (13 atoms, 180 k-points, bands at 182 k-points): 23 s on 16 vCPUs (Intel Xeon).", "r²SCAN single point with density of states (13 atoms, 75 k-points, 600-point k-mesh for the density of states): 17 s on 16 vCPUs (AMD EPYC).", "r²SCAN+SOC single point with density of states (13 atoms, 75 k-points, 600-point k-mesh for the density of states): 40 s on 16 vCPUs (AMD EPYC).", "Together these used 64 vCPU-minutes."]}}